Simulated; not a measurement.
{"formula": "MnAg2Au", "space_group": "Pmm2", "property": "magnetic ground state among collinear orders", "method": {"name": "r²SCAN", "program": "dft", "known_error": "On metals of V to Ni other than oxides and halides in our tests, it told rightly whether a magnet has a net moment or is an antiferromagnet in 82 of 96, made strong magnets' net moments 14% too large on average, and gave moments to 13 of 22 that have no magnetic order. Its competing phases and elements may have used any of our builds. Put on one zero, their energies agreed within 0.13 meV per atom in nine of ten, but about one magnetic run in fifty ended in another state."}, "notes": ["The moments are spins alone, and a site's is that within a sphere whose radius is about 0.4 of its atom's shortest bond.", "The values with spin–orbit coupling rest on a further run, with no atom moved and the spins started along c. All the others leave it out.", "Plain r²SCAN's moments in the antiferromagnetic metals that we tested were about right where the measured ones are large, but 1 to 2 μB too high where those are about 2 μB or less. Plain r²SCAN also gives moments, small or large, to many metals that have no magnetic order."], "caution": "Some of these results are doubtful; see the notes after them.", "structure": {"cell": {"a": 3.143, "b": 3.57, "c": 6.066}, "sites": [["Mn", "1a", 0, 0, 0], ["Ag", "1a", 0, 0, 0.4933], ["Ag", "1d", 0.5, 0.5, 0.7445], ["Au", "1d", 0.5, 0.5, 0.2249]], "relaxed_in": "r²SCAN", "starting_structure": "a calculated one from the Alexandria database"}, "values": {"magnetic_order": "antiferromagnetic", "kind_of_order_is_decided_in_this_method": true, "net_moment_μB_per_formula_unit": 0.0, "site_moments_μB": {"Mn": [4.22, -4.22], "Au": [0.07, -0.07]}, "with_spin_orbit": {"sizes_of_spin_moments_μB": {"Mn": 4.22}}, "without_it_on_the_same_k_points": {"sizes_of_spin_moments_μB": {"Mn": 4.22}}, "list_of_orders": [{"order": "the ground state's order (spins opposed in none of the Mn–Mn pairs at 3.26 Å, none at 3.45 Å and all at 6.07 Å)", "energy_meV_per_magnetic_atom": -1.4}, {"order": "spins opposed in none of the Mn–Mn pairs at 3.26 Å, none at 3.45 Å and half at 6.07 Å", "energy_meV_per_magnetic_atom": -1.3}, {"order": "parallel spins", "energy_meV_per_magnetic_atom": 0}, {"order": "spins opposed in half of the Mn–Mn pairs at 3.26 Å, none at 3.45 Å and all at 6.07 Å", "energy_meV_per_magnetic_atom": 21}, {"order": "spins opposed in all of the Mn–Mn pairs at 3.26 Å, none at 3.45 Å and all at 6.07 Å", "energy_meV_per_magnetic_atom": 27}]}, "ground_state": {"method": "r²SCAN", "program": "dft", "energy_above_hull_meV_per_atom": 82}, "notes_on_the_results": {"notes": ["By their coarse meshes of k-points, the list's energies can be several meV off.", "Spins are parallel out to 4.76 Å, and opposed in all of the Mn–Mn pairs at 6.07 Å and in none at 6.29 Å. The spins form alternating (001) layers, 6.1 Å apart.", "This is the lowest state found from ten collinear starts. The list's distances and energies, per Mn, are from rougher runs with fewer k-points, on the structure to which parallel spins first relaxed. With the two compared states relaxed and with the full k-points, this state lies 4.3 meV per Mn below parallel spins. The list leaves out further states, from +43 up."]}}